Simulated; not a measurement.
{"formula": "YBr2F", "space_group": "P6_3/mmc", "property": "band gap", "method": {"name": "HSE06, without phonons or spin–orbit coupling, but for the values that name the coupling", "program": "dft"}, "notes": ["The change that spin–orbit coupling makes to the gap is from HSE06 made self-consistent with it."], "values": {"band_gap_eV": 4.95, "gap_type": "direct", "valence_top_at": "Γ", "conduction_bottom_at": "Γ", "least_direct_gap_eV": 4.95, "band_gap_with_spin_orbit_eV": 4.81, "least_direct_gap_with_spin_orbit_eV": 4.81}, "structure": {"cell": {"a": 3.953, "c": 13.991}, "sites": [["Y", "2b", 0, 0, 0.25], ["Br", "4f", "1/3", "2/3", 0.6124], ["F", "2c", "1/3", "2/3", 0.25]], "relaxed_in": "r²SCAN+rVV10", "starting_structure": "a calculated one, made by putting other elements into a structure from the Materials Project or the Crystallography Open Database and relaxing it with the learned potential PET-OMat"}, "ground_state": {"method": "r²SCAN+rVV10", "program": "dft", "energy_above_hull_meV_per_atom": 0, "band_gap_eV": 4.22, "magnetic_order": "none"}, "notes_on_the_results": {"on_the_method": {"known_error": "In our tests on ten ionic halides to which it gave 4 to 6 eV, HSE06 was 1.1 to 2.6 eV narrower than the measured band gap."}}, "run_times": {"this_property": ["HSE06 single point (8 atoms, 50 k-points): 6 s on 16 vCPUs (Intel Xeon).", "r²SCAN+SOC single point with band energies (8 atoms, 50 k-points, with a search for the band edges over many further k-points): 6 s on 16 vCPUs (Intel Xeon).", "HSE06+SOC single point (8 atoms, 50 k-points): 42 s on 16 vCPUs (Intel Xeon).", "r²SCAN single point, 2 runs (8 atoms): 11 s (72 k-points) and 14 s (300 k-points) on 4 vCPUs (Intel Xeon).", "r²SCAN single point with band energies, 2 runs (8 atoms, 72 k-points): 4 s (bands at 3 k-points) and 8 s (bands at 56 k-points) on 4 vCPUs (Intel Xeon).", "Together these used 17 vCPU-minutes."]}}